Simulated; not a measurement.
{"formula": "Hf3Ni2Pd2As4", "space_group": "Pm", "property": "plasma frequency and Fermi velocity", "method": {"name": "r²SCAN", "program": "The DFT code and BoltzTraP2 26.3.1", "known_error": "In our tests on 28 metals, its plasma frequencies missed the measured ones by 13% in the median and were mostly too high, most of all in the magnets Fe and FeSn, at 1.7 and 2.6 times the measured."}, "notes": ["BoltzTraP2 interpolated the bands from 819 irreducible k-points. The sums over the Fermi surface are at 300 K, without spin–orbit coupling. The plasma frequency is Drude's, unscreened. All electrons are taken to have one mean free path λ, which isn't calculated. Correlations that make electrons heavier are left out."], "caution": "Some of these results are doubtful; see the notes after them.", "values": {"plasma_frequency_eV": 0.94, "rms_fermi_velocity_1e5_m_per_s": 2.53, "resistivity_times_mean_free_path_1e-16_ohm_m2": 151, "lowest_plasma_frequency_eV": 0.66, "highest_plasma_frequency_eV": 1.14, "resistivity_times_mean_free_path_along_best_axis_1e-16_ohm_m2": 96.2, "resistivity_times_mean_free_path_along_worst_axis_1e-16_ohm_m2": 287}, "structure": {"cell": {"a": 6.55, "b": 3.842, "c": 7.382, "beta": 90.92}, "sites": [["Hf", "1a", 0, 0, 0], ["Hf", "1a", 0.4873, 0, 0.8708], ["Hf", "1b", 0.5595, 0.5, 0.4837], ["Ni", "1a", 0.4062, 0, 0.233], ["Ni", "1b", 0.6441, 0.5, 0.1214], ["Pd", "1a", 0.8822, 0, 0.6113], ["Pd", "1b", 0.1839, 0.5, 0.7413], ["As", "1a", 0.277, 0, 0.5336], ["As", "1a", 0.7791, 0, 0.2869], ["As", "1b", 0.2746, 0.5, 0.0872], ["As", "1b", 0.7726, 0.5, 0.8185]], "relaxed_in": "r²SCAN", "starting_structure": "a calculated one from the Open Quantum Materials Database"}, "ground_state": {"method": "r²SCAN", "program": "dft", "energy_above_hull_meV_per_atom": 1, "magnetic_order": "none"}, "notes_on_the_results": {"notes": ["The plasma frequency is 1.14 eV along b, 0.95 at 10° from [10−1] and 0.66 at 3° from [101], with a root mean square of 0.94. On their own k-mesh, these sums have 0.089 states per eV and atom at the Fermi level.", "The resistivity times λ is 96.2 × 10⁻¹⁶ Ω m² along b, 168 at 7° from [10−1] and 287 along [101], with a harmonic mean of 151.", "In this method it has few carriers, whose number rests on a slight overlap of the bands, so these figures are only rough."]}, "run_times": {"this_property": ["r²SCAN single point with band energies, 5 runs (11 atoms, 240 k-points): from 36 s (bands at 120 k-points) to 98 s (bands at 819 k-points) on 16 vCPUs (Intel Xeon), summing to 5.5 min.", "BoltzTraP2, band interpolation and Boltzmann transport, 3 runs (11 atoms, 3 bands): from 2 s (120 irreducible k-points) to 4 s (819 irreducible k-points) on 4 vCPUs (AMD EPYC), summing to 8 s.", "Together these used 89 vCPU-minutes."]}}